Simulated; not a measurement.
{"formula": "LaCo2Si", "space_group": "Cmcm", "property": "magnetocrystalline anisotropy and orbital moments", "method": {"name": "r²SCAN with spin–orbit coupling, in the projected form, by second variation, summed by tetrahedra", "program": "dft", "known_error": "On 20 ferromagnetic metals in our tests, given their measured structures and orders, it had the measured easy direction for 16 and the anisotropy constant within a factor of two for 10, but another order can reverse its sign. r²SCAN has no unique form for spins that can tilt. On 60 random magnets with small cells, in the DFT code but with smearing, older PAW data and coarser k-meshes, the spin–orbit part in its multicollinear form, which we trust less, differed from the projected form's by a median of 21%, and had the other sign for 6. In the projected form, second variation came within 10% of self-consistent runs for 56 of the 58 of those that had both."}, "notes": ["The anisotropy is for 0 K, and includes the dipolar energy. We haven't tested the orbital moments against measurements.", "The remaining notes are on the crystal's structure and ground state.", "r²SCAN puts the magnetic metals Cr, Fe and Co too low in energy beside many of their compounds, so one that has been made can seem unstable, most of all where that element is among its competing phases.", "r²SCAN can give a metal moments that are too large, or that the real one lacks, and can choose the wrong order."], "values": {"anisotropy_constant_MJ_per_m3": 0.71, "anisotropy_energy_meV_per_magnetic_atom": 0.15, "easy_axis": "c", "hard_axis": "b", "direction_is_clear_of_the_k_point_error": true, "spin_magnetisation_T": 0.06, "orbital_moments_μB": {"spins along c": {"La": -0.012, "Co1": 0.082, "Co2": 0.024}, "spins along a": {"La": -0.003, "Co1": 0.073, "Co2": 0.026}}}, "structure": {"cell": {"a": 4.138, "b": 16.53, "c": 4.009}, "sites": [["La", "4c", 0, 0.1037, 0.25], ["Co", "4c", 0, 0.4657, 0.25], ["Co", "4c", 0, 0.752, 0.25], ["Si", "4c", 0, 0.3149, 0.25]], "relaxed_in": "r²SCAN", "starting_structure": "a guess, made by putting other elements into a known structure and scaling its cell"}, "ground_state": {"method": "r²SCAN", "program": "dft", "energy_above_hull_meV_per_atom": 90, "magnetic_order": "ferrimagnetic"}, "notes_on_the_results": {"notes": ["In the calculated order, spins are parallel out to 4.01 Å, and opposed in all of the Co1–Co2 pairs at 4.09 Å and in all at 4.12 Å. An element's sites are numbered as they come in the structure. The real crystal's pattern can be another.", "Spin–orbit coupling is added to the collinear state by second variation. In r²SCAN the spin moments within atomic spheres are La −0.11, Co1 1.48, Co2 −0.73 μB.", "The easiest direction is c. Spins along a cost 0.152 meV per magnetic atom more, and along b, the hardest, 0.242. The barrier between the first two is K = 0.71 MJ/m³, to within about 0.04 from the k-points and how they are summed.", "In meV per magnetic atom, the energy along a less that along c is made of +0.153 from spin–orbit coupling in second variation with smearing, −0.009 from removing the smearing and +0.008 from the dipolar fields between the atoms (without a sample's shape). Half the change in each element's spin–orbit energy is La +0.046, Co +0.101, Si +0.003. That splits what two elements cause together equally between them, and would add up to the first part if second order were exact.", "Orbital moments are means over a site's atoms, projected on orthogonalised (Löwdin) atomic orbitals, in second variation, and positive where parallel to the atom's spin.", "The anisotropy field 2|K|/M would be 28.3 T and the hardness 14.95, but no field, magnetic hardness or energy product is given as a value where μ₀M is under 0.2 T.", "The dipolar part is summed over the spin density of the run without spin–orbit coupling. It leaves out each atom's field on itself, taking an atom to be all the points that lie nearest to it. With touching spheres as the atoms, it would be +0.010 meV per magnetic atom, in place of +0.008.", "In its projected form, r²SCAN sees the spin density only along the direction that is being tested, so a tilt of the spins away from that direction has no exchange field.", "The finest k-mesh has 2,592 points. The directions' energies are summed on it by tetrahedra, which have no smearing but converge more slowly with the k-mesh. The density, the spin and orbital moments and the elements' shares have a Gaussian smearing of 0.1 eV. The PAW data and the cutoff, of 561 eV, are the defaults of the DFT code."]}, "run_times": {"this_property": ["r²SCAN single point (8 atoms, 324 k-points, spin-polarised): 33 s on 4 vCPUs (Intel Xeon).", "NumPy and SciPy, dipolar sum over the spin density: 5 s on 4 vCPUs (Intel Xeon).", "r²SCAN single point with force-theorem magnetic anisotropy, continued from the converged state (8 atoms, 324 k-points, 2,592-point k-mesh for the non-self-consistent bands, spin-polarised): 4.3 min on 4 vCPUs (Intel Xeon).", "Together these used 20 vCPU-minutes."]}}